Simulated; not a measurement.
{"formula": "NiFe2O4", "space_group": "Imma", "property": "relaxed structure and ground state", "method": {"name": "LAK", "program": "VASP 6.6.1", "in_general": "The crystal is relaxed with density functional theory in VASP, a plane-wave PAW code, using LAK, a meta-GGA functional, with spin. DFT starts from a learned potential's guess (PET-MAD or PET-OMat) where that lies near the starting structure, and from the starting structure too where the guess goes far. A few collinear magnetic orders are tried wherever a moment survives, and the relaxation keeps the starting symmetry unless such an order lowers it. All this is at 0 K, for perfectly ordered crystals, without zero-point energy, spin–orbit coupling, a Hubbard U or long-range dispersion forces. VASP gives the energies, forces and stresses, and our own optimiser moves the atoms and the cell, with the stress corrected for the finite cutoff.", "caveats": ["The real crystal is a cubic inverse spinel, with Ni and Fe mixed on the octahedral sites. This is an ordered model of it, in Imma, whose a and b axes lie at 45° to the cube's."]}, "structure": {"cell": {"a": 5.95, "b": 5.945, "c": 8.369}, "sites": [["Ni", "4a", 0, 0, 0], ["Fe", "4c", 0.25, 0.25, 0.25], ["Fe", "4e", 0, 0.25, 0.6213], ["O", "8h", 0, 0.0141, 0.2488], ["O", "8i", 0.2415, 0.25, 0.0099]], "relaxed_in": "LAK", "starting_structure": "a calculated one from the Materials Project", "before_relaxation": {"space_group": "Imma", "cell": {"a": 5.878, "b": 5.881, "c": 8.26}, "sites": [["Ni", "4a", 0, 0, 0], ["Fe", "4c", 0.25, 0.25, 0.25], ["Fe", "4e", 0, 0.25, 0.6225], ["O", "8h", 0, 0.0135, 0.2477], ["O", "8i", 0.2404, 0.25, 0.0084]]}}, "values": {"volume_Å3_per_atom": 10.57, "density_g_per_cm3": 5.26, "formation_energy_eV_per_atom": -1.775, "band_gap_eV": 1.06, "least_direct_gap_eV": 1.27, "magnetic_order": "ferrimagnetic", "net_spin_moment_μB_per_formula_unit": 2.0, "largest_atomic_spin_moment_μB": 3.91}, "notes_on_the_results": {"notes": ["Relaxed NiFe₂O₄: space group Imma, 14 atoms in the primitive cell, 10.57 Å³ per atom, 5.26 g/cm³", "Neighbours: Ni has 6 O (4 at 2.07 and 2 at 2.08 Å) [NiO₆ octahedron, angles 86 to 94°]. Fe1 has 6 O (2 at 2.01 and 4 at 2.04 Å) [FeO₆ octahedron, angles 87 to 93°]. Fe2 has 4 O (2 at 1.89 and 2 at 1.91 Å) [FeO₄ tetrahedron]. O1 has 3 Fe (1 at 1.91 and 2 at 2.04 Å) and 1 Ni at 2.08 Å. O2 has 2 Fe at 1.89 and 2.01 Å and 2 Ni at 2.07 Å. The shortest Ni–Fe distance is 2.97 Å, Ni–Ni 2.97 Å and Fe–Fe 2.98 Å.", "Formation energy: −1.775 eV per atom, from ferromagnetic fcc Ni (space group Fm-3m), ferromagnetic bcc Fe (space group Im-3m) and O₂ molecules.", "Magnetism: ferrimagnetic, with a net moment of 2.00 μB per formula unit (μ₀M = 0.315 T). Spins are parallel out to 2.98 Å, and opposed in all of the Fe1–Fe2 pairs at 3.45 Å and in all of the Fe2–Ni pairs at 3.48 Å. The moments within atomic spheres, whose radii are about 0.4 of each atom's shortest bond and so grow with it, are Ni 1.62, Fe1 3.91, Fe2 −3.67, O1 0.11, O2 0.03 μB.", "This is the lowest state found from 19 collinear starts. On the structure relaxed from parallel spins, rougher runs with fewer k-points give the states these energies in meV per Ni or Fe atom, by the share of pairs that are opposed: this order (none of Fe1–Ni at 2.99 Å, all of Fe1–Fe2 at 3.48 Å and all of Fe2–Ni at 3.53 Å), −234; half of Fe1–Ni at 2.99 Å, all of Fe1–Fe2 at 3.48 Å and half of Fe2–Ni at 3.53 Å, −188; half of Fe1–Ni at 2.99 Å, half of Fe1–Fe2 at 3.48 Å and all of Fe2–Ni at 3.53 Å, −150; all of Fe1–Ni at 2.99 Å, all of Fe1–Fe2 at 3.48 Å and none of Fe2–Ni at 3.53 Å, −146; Fe opposed to Ni (all of Fe1–Ni at 2.99 Å, none of Fe1–Fe2 at 3.48 Å and all of Fe2–Ni at 3.53 Å), −70; parallel, 0. With each relaxed and with the full k-points, this state lies 245 meV per Ni or Fe atom below parallel spins. The list leaves out further states, from −140 up.", "Band gap (LAK): 1.06 eV, from the top of the valence bands at Γ in the majority spin to the bottom of the conduction bands at Γ in the other. The least direct gap within one spin is 1.27 eV, at the zone-boundary point k = (0, 0, 1). Here k is in the reciprocal axes of the conventional cell."]}, "run_times": {"this_calculation": ["VASP, LAK single point, 19 runs (light settings): from 4.8 min (14 atoms, 3×3×3 k-mesh, spin-polarised) to 25 min (28 atoms, 36 k-points, spin-polarised) on 4 vCPUs, summing to 4.3 h.", "VASP, LAK single point, 5 runs (14 atoms, spin-polarised): from 4.8 min (4×4×4 k-mesh, light settings) to 12 min (5×5×5 k-mesh) on 16 vCPUs, summing to 44 min.", "The learned potential PET-OMat, finite-difference Hessian to precondition DFT's relaxation, 2 runs (14 atoms): 8 to 10 s each on 4 vCPUs.", "VASP, LAK relaxation, 2 runs (14 atoms, spin-polarised): 5.6 min (3×3×3 k-mesh, 3 steps) and 18 min (4×4×4 k-mesh, 4 steps) on 16 vCPUs.", "VASP, LAK single point with band energies (14 atoms, 5×5×5 k-mesh, bands at 109 k-points, spin-polarised): 22 min on 16 vCPUs (AMD EPYC).", "Together these used 41 vCPU-hours."]}}